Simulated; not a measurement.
{"film": "amorphous Ga–Zn oxide (Ga:Zn = 1:1)", "defect": "one added H", "series": "Added H atoms in amorphous Ga–Zn oxide (Ga:Zn = 1:1), from site to site", "method": "Plane-wave PAW DFT in our DFT code, at the one k-point (¼, ¼, ¼) and at the film's own fixed lattice. r²SCAN found the structures, with the middle of a smooth cutoff at 330 eV in the searches and then at 540 eV. HSE06, DD-PBE0 and HISS are single points at those structures, at 510 eV. DD-PBE0 has 1/ε∞ = 0.306 of exact exchange, by the film's calculated ε∞, and HISS is a double range-separated hybrid. An even number of electrons was relaxed without spin, and then tested for a lower magnetic state in r²SCAN, but in the hybrids only at saddles with a narrow gap. \"HSE06, relaxed\" is no single point, but has each structure converged again in HSE06. At each charge DFT relaxed starting structures about the site, and for a full shell that stayed there a learned potential proposed more. The lowest form at the site was taken, which needn't be the lowest in the cell. Where hops were searched, it then settled, step by step, into any lower minimum that it reaches with its electrons kept, either over less than 0.2 eV or, if that minimum is no hop away, by a way no higher than its lowest hop. Values are for the settled form unless they say otherwise. H was searched throughout one sphere, of radius 3.5 Å about an O, so its forms lie at different places. At +1 it's a hydroxyl. At −1 it was searched as H⁻ on metal, and separately as a hydroxyl beside two electrons that metals trap within 4.2 Å of the H, and a level takes the lower of those in each method unless it says otherwise. That second search mostly began by drawing two metals together as the O between them made way. It had no learned potential, hops or settling, so how fast its form arises is unknown, and charge 0 wasn't started from it. A formation energy has the Fermi level at the conduction edge, counts O from ½O₂ and H from ½H₂ at rest, and has Kumagai and Oba's correction for a charge's images. A level (q/q′) is the Fermi level at which those charges tie. Levels are counted from the same method's conduction edge in the perfect cell, with its atoms at rest, so a negative one is in the gap and a positive one in the band. That edge is at Γ, from a 2×2×2 mesh. Electrons that spread over more than a quarter of the atoms are the band's, and give no value. Atoms' shares and charges, lengths and harmonic wavenumbers are r²SCAN's. A free energy adds the ideal gas and three modes for each atom that comes or goes, and no other change in the film's vibrations or edges. To see whether the glass itself had relaxed, each full shell's form was undone, with any missing O put back in the best of up to 25 holes. A form one hop away wasn't, and may include such a gain. It's the end of one of the lowest few hops, and others may end lower. In, Ga and Zn count as bonded to O within 2.65, 2.35 and 2.5 Å, and to H within 2.45, 2.2 and 2.25. A bond to O is broken or made if it passes that by 0.15 Å on both sides. Coordinates are in Å from the O, the vacant site, the H or the middle of two H.", "film's_making": "The film is modelled by 8 cubic, periodic and stoichiometric cells of 162 atoms, with no surface and no hydrogen of their own. A learned potential cooled each from a melt, at 10 K/ps from 1,900 to 700 K, at no pressure. r²SCAN relaxed the cells to zero pressure, though a cube keeps a shear stress of about 1 GPa, and aged them: it put a vacancy (neutral, and +2) or a proton at each O, or a hydride beside each metal atom, relaxed, undid that and relaxed again, and kept any form that was over 0.04 eV lower with no O–O or metal–metal bond. A wider search can still find lower ones. A sputtered or ALD film isn't made so, and its structure may differ.", "known_errors": "At 34 sites r²SCAN's search was repeated with twice the effort and another seed. Of their 60 forms, 49 kept their energy within 0.05 eV. Seven came out lower, by up to 0.4 eV (about 30% of r²SCAN's gap), and four higher, by up to 0.75. Forms in five compositions were relaxed again in cells eight times as large, in r²SCAN at the lower cutoff and with no new search. Some bare vacancies then gave their electrons to the band, and fell by 0.4 to 1.5 eV (30% of r²SCAN's gap or more), so the small cell can hold forms that a film wouldn't. They were all three neutral ones whose filled level lay within 0.3 eV of the conduction edge, three of 13 from there to 0.7, and seven of nine at +1 within 0.6, but none of 13 deeper forms. With electrons kept at the defect, 39 levels moved by 0.05 eV (root mean square; 4% of that gap), and 81 formation energies by 0.06, but 20 others, in which more than five atoms move over 0.5 Å, by 0.18 (15%). At the same structures, 16 r²SCAN levels differed in VASP by 0.04 eV, and 40 formation energies by 0.07 (root mean squares; 3 and 5% of the gap). From each method's conduction edge, 29 levels lay on average 0.57 eV higher in r²SCAN than in the RPA with G₀W₀'s edge, and 0.40 higher in HSE06 (19 and 14% of G₀W₀'s gap). DD-PBE0's and HISS's differed from the RPA's by 2 and 5% of it (root mean squares), though their gaps are 17% wider. Those tests were made before the hydroxyl was searched at −1. With about twice the starts its energy stayed within 0.05 eV at 17 of 24 sites, fell at six, by up to 0.3 eV (about 25% of r²SCAN's gap), and rose at one, by 0.4. A site then also starts from the whole cell's other minima, which lowered about one in eight, by a median of 0.3 eV and up to 1.2. Others may be missed by as much. In cells eight times as large, 20 forms with two electrons trapped beside one H were relaxed again too. Five of the nine whose filled level lay over r²SCAN's conduction edge or within 0.3 eV of it gave them to the band, but none of 11 deeper ones. With their electrons kept, their levels moved by 0.05 eV (root mean square; 3% of r²SCAN's gap). With the hydroxyl, 13 r²SCAN levels differed in VASP by 0.02 eV (2% of the gap), and 11 lay on average 0.57 eV over the RPA's, HSE06's 0.36 over, DD-PBE0's 0.04 under and HISS's 0.06 over (19, 12, 1 and 2% of G₀W₀'s gap). The correction for images puts its whole charge at the H, which by a model of two point charges lowers its level by about 0.02 eV.", "lab_check": "We found no measured thermodynamic level or formation energy of this defect in an amorphous film, so those and their trends with composition are unchecked. r²SCAN and HSE06 make H a shallow donor in crystalline ZnO, In₂O₃ and β-Ga₂O₃, as H or muonium is observed to be, while DD-PBE0 and HISS put its (+1/−1) level 0.3 eV under β-Ga₂O₃'s conduction edge. In dense amorphous InGaZnO₄ each method makes the lowest H⁺ stabler than the lowest H⁻ up to the conduction edge, in all eight cells, and in HSE06 no neutral atom was stable at any of 58 sites, as measured carriers and muons imply. A hydroxyl beside two trapped electrons, which was searched after that check, is stabler than the cell's lowest H⁺ at the edge in one of them in DD-PBE0 and HISS, and in none in r²SCAN or HSE06. With no bar set, H⁻'s filled level there (at the 50 or so sites where it stood out from the valence band) was on average 27% shallower in HSE06 than a measured state that grows with H but may be OH's, and 3 to 6% deeper in HISS and DD-PBE0. Five of hydrogen's harmonic wavenumbers in crystalline ZnO and In₂O₃ were 5.3% from measured ones in r²SCAN (root mean square, with the stretches' anharmonicity taken out), which just misses our bar of 5%. HSE06's gap of amorphous InGaZnO₄ is 21% under measured ones, and DD-PBE0's and HISS's are 8 to 9% over.", "cell": {"atoms": "Ga36 Zn36 O90", "side_Å": 12.65, "film's_density_g/cm³": 5.17}, "site": "cell 8, site 161, an O that was chosen at random, apart from its cell's others, but its defect then led to a lower form of the cell, in which it needn't be a typical one", "cell's_gap_eV": {"r²SCAN": 1.58, "HSE06": 2.79, "DD-PBE0": 4.05, "HISS": 3.72, "HSE06, relaxed": 2.83}, "calculated_static_permittivity_in_the_correction": 10.8, "charges": [{"charge": "+1", "starting_structures": "63, of which 9 went to another place or bonding", "hydrogen_is": "a hydroxyl", "hydrogen": [{"nearest_O_Å": 0.999, "next_O_Å": 1.65, "between_those_O_Å": 2.64, "nearest_O's_metals": "Ga at 1.89 Å (4 O), Ga at 2.15 Å (5 O)", "Bader_charge_e": 0.62}], "from_the_chosen_site_Å": 3.26, "film's_change": {"furthest_move": "O by 0.61 Å", "move_over_0.5_Å": "1 O, 1 Zn and 1 Ga", "bonds_broken": "1 Zn–O", "bonds_made": "1 Ga–O and 1 Zn–O"}, "atoms_within_3.5_Å_xyz": "H 0.00 0.00 0.00; O -0.11 -0.94 0.33; O 0.26 1.57 -0.41; Ga 1.52 -1.42 1.14; Zn -1.33 1.60 -1.50; Ga -1.79 -1.77 -0.71; Zn 0.33 2.15 1.45; O -1.62 -0.46 -2.05; Zn 1.43 1.21 -1.94; O -0.91 1.08 2.72; O 2.99 -0.23 1.00; Zn -2.11 -0.48 2.35; O 2.58 -0.29 -1.93; O -2.90 -1.40 0.74", "H's_wavenumbers_cm⁻¹": [3030, 1257, 873], "formation_energy_eV": {"r²SCAN": -0.53, "HSE06": -0.27, "DD-PBE0": 0.24, "HISS": 0.1, "HSE06, relaxed": -0.25}, "of_which_the_images'_correction_in_r²SCAN_eV": 0.15}, {"charge": "0", "searched_without": "any start from the hydroxyl beside trapped electrons, which with one electron may be a form too, and the lowest", "starting_structures": "2, of which 1 trapped their charge elsewhere in the film and 1 gave electrons to the conduction band", "no_form": "r²SCAN found none here, and the hybrids weren't tried."}, {"charge": "−1", "searched_as": "H⁻ on metal", "starting_structures": "46, of which 7 went to another place or bonding and 4 gave electrons to the conduction band", "hydrogen_is": "H on metal", "hydrogen": [{"nearest_O_Å": 2.284, "its_metals": "Ga at 1.55 Å (4 O), Zn at 2.11 Å (4 O)", "Bader_charge_e": -0.41}], "from_the_chosen_site_Å": 2.56, "film's_change": {"furthest_move": "O by 1.27 Å", "move_over_0.5_Å": "4 O, 3 Zn and 1 Ga", "bonds_broken": "3 Zn–O", "bonds_made": "2 Ga–O and 3 Zn–O"}, "atoms_within_3.5_Å_xyz": "H 0.00 0.00 0.00; Ga 0.72 -1.30 -0.43; Zn -0.18 2.10 -0.07; O -1.51 1.16 1.26; O 1.14 1.74 1.35; O 2.51 -0.17 -0.50; O -0.54 -1.75 -1.84; O 0.16 -2.37 1.14; O -0.34 1.78 -1.96; Ga -0.12 1.05 2.50; Zn -2.69 -0.45 0.87; Ga 2.77 1.37 0.59; O 0.13 -0.50 3.42; Ga -0.72 -2.00 2.74", "H's_wavenumbers_cm⁻¹": [2022, 741, 647], "highest_filled_Kohn–Sham_level_with_over_8%_on_H,_where_near_or_over_the_valence_edge_eV": {"r²SCAN": -1.53, "HSE06": -2.52, "DD-PBE0": -3.73, "HISS": -3.34, "HSE06, relaxed": -2.52}, "formation_energy_eV": {"r²SCAN": 0.65, "HSE06": 0.46, "DD-PBE0": -0.05, "HISS": 0.22, "HSE06, relaxed": 0.45}, "of_which_the_images'_correction_in_r²SCAN_eV": 0.11}, {"charge": "−1", "searched_as": "a hydroxyl beside two trapped electrons", "starting_structures": "90, of which 9 gave electrons to the conduction band, 18 went to another place or bonding and 2 trapped their charge elsewhere in the film. The structure given was relaxed from a minimum of another search in this cell", "hydrogen_is": "a hydroxyl", "hydrogen": [{"nearest_O_Å": 0.974, "next_O_Å": 1.96, "between_those_O_Å": 2.82, "nearest_O's_metals": "Ga at 2.07 Å (5 O), Zn at 2.08 Å (5 O), Zn at 2.09 Å (4 O)", "Bader_charge_e": 0.6}], "trapped_electrons": {"of_the_highest_filled_level": "Ga with 3 O has 25% (and gains 0.75 e), Zn with 3 O has 21% (and gains 0.44 e)", "closest_of_those_metals": "Ga–Zn at 2.35 Å, against 3.33 in the perfect film"}, "from_the_chosen_site_Å": 2.42, "film's_change": {"furthest_move": "O by 1.38 Å", "move_over_0.5_Å": "8 O, 4 Zn and 2 Ga", "bonds_broken": "1 Ga–O and 5 Zn–O", "bonds_made": "3 Ga–O and 6 Zn–O"}, "atoms_within_3.5_Å_xyz": "H 0.00 0.00 0.00; O 0.26 -0.30 -0.89; O -0.57 1.49 1.13; Zn 2.32 0.07 -0.96; O 1.18 -0.16 2.25; Ga -2.13 1.53 0.19; Ga -1.22 -0.26 -2.34; O -2.50 -0.05 -0.90; Zn 0.69 -2.30 -1.20; O 2.23 -1.78 0.06; Zn 0.94 2.69 0.74; Ga -0.36 0.71 2.86; O 0.10 -2.73 1.76; Ga 1.76 -1.99 1.93; O -0.42 1.28 -3.00; O -1.85 -0.31 2.75; O 1.54 2.80 -1.05; O -0.56 -1.96 -2.78", "H's_wavenumbers_cm⁻¹": [3555, 992, 674], "trapped_electrons'_Kohn–Sham_level_eV": {"r²SCAN": -0.74, "HSE06": -1.47, "DD-PBE0": -2.58, "HISS": -2.05, "HSE06, relaxed": -1.5}, "formation_energy_eV": {"r²SCAN": 0.62, "HSE06": 0.49, "DD-PBE0": 0.04, "HISS": 0.46, "HSE06, relaxed": 0.47}, "of_which_the_images'_correction_in_r²SCAN_eV": 0.08, "relaxed_at_+1,_in_r²SCAN_at_the_lower_cutoff": {"over_the_form_given_at_+1_eV": 0.62, "film's_furthest_atom_from_its_first_place_Å": 1.14}}], "level_(+1/−1)_from_the_conduction_edge_eV": {"r²SCAN": 0.57, "HSE06": 0.37, "DD-PBE0": -0.15, "HISS": 0.06, "HSE06, relaxed": 0.35}, "that_level_with_each_form_at_−1_eV": {"searched as H⁻ on metal": {"r²SCAN": 0.59, "HSE06": 0.37, "DD-PBE0": -0.15, "HISS": 0.06, "HSE06, relaxed": 0.35}, "searched as a hydroxyl beside two trapped electrons": {"r²SCAN": 0.57, "HSE06": 0.38, "DD-PBE0": -0.1, "HISS": 0.18, "HSE06, relaxed": 0.36}}, "stable_charge_at_the_conduction_edge,_before_any_hop": {"r²SCAN": "+1", "HSE06": "+1", "DD-PBE0": "−1", "HISS": "+1", "HSE06, relaxed": "+1"}, "those_methods_agree_on_it": false, "notes": ["Adding this defect and undoing it lowered the cell by 0.06 eV in r²SCAN, so the search began again from the lower cell, in which the chosen O may have moved, and all values are counted from that.", "In the first form at −1, the film doesn't go back once the defect is undone, but in r²SCAN stays 0.08 eV over where it began.", "In the second form at −1, the film doesn't go back once the defect is undone, but in r²SCAN stays 0.10 eV over where it began."], "note_on_the_runs": "A run of rough relaxations has up to four, with the time of all and the steps of the longest.", "run_times": ["rough r²SCAN relaxations of a search, in our DFT code, 92 runs (162 to 163 atoms): 56 to 2,316 s each on 4 vCPUs (AMD EPYC, AMD EPYC 9755, Intel Xeon).", "relaxations with a learned potential, and not DFT, 4 runs (163 atoms): 4 to 7 s each on one shared H100.", "r²SCAN relaxation and single point, in our DFT code, 8 runs (162 to 163 atoms): 135 to 317 s each on 8 vCPUs (AMD EPYC, AMD EPYC 9755, Intel Xeon).", "single points in HSE06, DD-PBE0, HISS, with the search for lower states, in our DFT code, 4 runs (162 to 163 atoms): 38 to 49 s each on one H100.", "HSE06 relaxation and single point, in our DFT code, 4 runs (162 to 163 atoms): 21 to 25 s each on one H100.", "r²SCAN force constants by finite differences, in our DFT code, 3 runs (163 atoms): 161 to 343 s each on 8 vCPUs (AMD EPYC).", "the molecule H₂ in each method, in our DFT code (2 atoms): 50 s on one H200.", "single points in r²SCAN, HSE06, DD-PBE0, HISS, with the search for lower states, in our DFT code (162 atoms): 144 s on one H100.", "single points in HSE06, with the search for lower states, in our DFT code (162 atoms): 37 s on one H100."]}